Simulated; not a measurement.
{"formula": "Rb2CoMnBr6", "space_group": "P-1", "property": "effective masses", "method": {"name": "r²SCAN+U+rVV10 without spin–orbit coupling or phonons, as the bare bands' conductivity masses, averaged over each edge's carriers at 300 K", "program": "The DFT code and BoltzTraP2 26.3.1", "known_error": "We have no test on magnets, whose masses depend strongly on the functional and the U."}, "notes": ["A carrier's mass is the harmonic mean over directions.", "The distance to the next band is the least at one k-point, among the states within 0.1 eV of the edge.", "A density-of-states mass is that of one band with both spins which would hold as many carriers.", "The moments are held in their order, which a real crystal may have lost at 300 K. Another order, even of nearly the same energy, can halve or double a heavy mass.", "These masses can depend strongly on the U, and with the same U two codes differed by a quarter in one of our tests. Real carriers in such a crystal may hop as small polarons, which are left out.", "Coordinates of k are in the reciprocal axes of the conventional cell.", "The remaining notes are on the crystal's structure and ground state.", "The crystal's structure is within 0.1 Å of space group I4/m.", "In our tests on five chlorides and bromides, the gap in r²SCAN with a U was up to 1.5 eV too narrow.", "r²SCAN+U+rVV10 can choose the wrong magnetic order, or give one to a crystal that really has none."], "caution": "The crystal's structure or ground state is in some doubt; see the notes after the results.", "structure": {"cell": {"a": 7.329, "b": 7.352, "c": 7.422, "alpha": 119.6, "beta": 119.2, "gamma": 90.04}, "sites": [["Rb", "2i", 0.2497, 0.7504, 0.5005], ["Co", "1a", 0, 0, 0], ["Mn", "1e", 0.5, 0.5, 0], ["Br", "2i", 0.2072, 0.2815, 0.9957], ["Br", "2i", 0.2476, 0.2528, 0.4942], ["Br", "2i", 0.2863, 0.7927, 0.0069]], "relaxed_in": "r²SCAN+U+rVV10 (U = 2.3 eV on Co and 1.7 eV on Mn)", "starting_structure": "a calculated one from the Alexandria database"}, "values": {"electron_mass_mₑ": 1.6, "electron_masses_by_direction_mₑ": {"at 3° from c": 1.6, "at 25° from the normal to the bc plane": 1.6, "at 7° from the normal to the ac plane": 1.7}, "electron_density_of_states_mass_mₑ": 0.93, "effective_density_of_conduction_states_at_300_K_per_cm3": 2.3e+19, "conduction_bottom_at": "zone-boundary point k = (0.5, 0.5, −0.5)", "distance_to_the_next_conduction_band_of_its_spin_eV": 0.14, "distance_to_the_conduction_bottom_of_the_other_spin_eV": 1.17, "hole_mass_mₑ": 1.8, "hole_masses_by_direction_mₑ": {"at 11° from [10−1]": 1.2, "at 19° from the normal to the ac plane": 2.0, "at 15° from [1−11]": 2.9}, "hole_density_of_states_mass_mₑ": 2.6, "effective_density_of_valence_states_at_300_K_per_cm3": 1e+20, "valence_top_at": "zone-boundary point k = (0, 0.5, 0)", "distance_to_the_next_valence_band_of_its_spin_eV": 0.01, "distance_to_the_valence_top_of_the_other_spin_eV": 0.08}, "ground_state": {"method": "r²SCAN+U+rVV10", "program": "dft", "energy_above_hull_meV_per_atom": 27, "magnetic_order": "ferrimagnetic"}, "notes_on_the_results": {"notes": ["The remaining notes are on the crystal's structure and ground state.", "The crystal's relaxation moved far from the starting structure.", "The crystal's relaxation began in space group P1 with 10 atoms in the primitive cell, and ended within 0.03 Å of the higher symmetry of space group P-1."]}, "run_times": {"this_property": ["r²SCAN+U+rVV10 single point with band energies, 5 runs (10 atoms, 5×5×5 k-mesh, spin-polarised): from 53 s (bands at 112 k-points) to 79 s (bands at 320 k-points) on 16 vCPUs (Intel Xeon), summing to 5.2 min.", "BoltzTraP2, band interpolation and Boltzmann transport (10 atoms, 16 bands, 651 irreducible k-points): 11 s on 4 vCPUs (AMD EPYC).", "Together these used 84 vCPU-minutes."]}}